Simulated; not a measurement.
{"material": "amorphous Si₀.₆Be₀.₄O₁.₆ on 4H-SiC", "family": "amorphous insulators on GaN and silicon carbide", "design": {"channel": "4H-SiC", "host": "Si", "guest": "Be", "share": 0.4, "nitrogen": 0}, "what": "one periodic stack of amorphous Si₀.₆Be₀.₄O₁.₆ and 4H-SiC(0001), with two interfaces", "formula": "Be18C120H24O84Si147", "method": "Quenched from the melt with the learned potential PET-MAD, and partly relaxed in r²SCAN with the channel's inner planes held. The barriers use this stack's line-up, HSE06 edges for the channel, and dielectric-dependent PBE0 edges for the vibrating glass. The channel is two mirrored halves, whose backs are capped with hydrogen and face each other across a gap.", "check_against_measurements": {"summary": "Barriers for holes were compared with 18 photoemission values from three groups, mostly of simple oxides on GaN. A change of insulator within one group's values was 0.63 eV off, against 1.03 eV for predicting no change, but among the metal oxides alone it was hardly better than predicting no change. Barriers for electrons failed the same check (1.6 eV off, no better than no change), and oxynitrides, the interface's own dipole and the other properties are unchecked.", "properties": {"barrier for holes": {"bar": "missed, with an error in a change of 0.63 eV, where 0.5 was allowed and predicting no change gives 1.03", "least_change_taken_as_resolved": "0.65 eV"}}, "failed": {"barrier for electrons": "an error in a change of 1.63 eV, against a bar of 0.50 and 1.60 for predicting no change"}}, "known_limit": "Against 12 measured cases on GaN and SiC, ten of this method's conduction edges were within about 0.8 eV, as often high as low. MgO's was about 3 eV too low, and that of an oxide of Al and Ti 1.5 eV too high. So a change in the barrier for electrons between insulators was no better than predicting none.", "caveats": ["By our own rule, a cell is partly crystallised if its cations' strongest Bragg peak is over half a perfect crystal's. Glassy ones have 0.15 to 0.4 of it, and some lie between.", "The hybrid's gaps of these glasses can miss those of real films by about 2 eV either way. Silica's is 9.9 eV against a measured 8.9 (Afanas'ev and Stesmans, 2000), and MgO's barriers on GaN are 2.3 eV for holes and 0.1 for electrons, against a measured 1.2 and 2.8 (Supardan and colleagues, 2019)."], "against_photoemission": "This very pair wasn't compared. In the check's SiO₂ on 4H-SiC, the insulator's conduction edge over the channel's valence edge is 0.13 eV above one group's measured value, and the barrier for holes is 0.88 eV above one group's measured value. This design may miss by another amount.", "quench_ps": 13.8, "partly_crystallised": false, "strongest_bragg_peak_of_the_cations": 0.246, "barriers_ev": {"electrons": 2.95, "holes": 3.181}, "r2scan_gap_at_one_k_point_ev": 2.317, "largest_force_left_ev_angstrom": 0.081, "structure_from_learned_potential": {"lattice_angstrom": [[9.228, 5.328, 0.0], [-9.228, 5.328, 0.0], [0.0, 0.0, 46.196]], "sites_fractional": [["Si", 0.9992, 0.5027, 0.5932], ["Si", 0.1588, 0.8321, 0.5939], ["Si", 0.0005, 0.0076, 0.5928], ["Si", 0.1645, 0.3334, 0.5937], ["Si", 0.3285, 0.6623, 0.5953], ["Si", 0.338, 0.1722, 0.5931], ["Si", 0.5024, 0.5023, 0.5932], ["Si", 0.6676, 0.8419, 0.5962], ["Si", 0.4963, 0.9999, 0.5857], ["Si", 0.6661, 0.3374, 0.5934], ["Si", 0.8347, 0.6739, 0.5938], ["Si", 0.8308, 0.1712, 0.5944], ["C", 0.1665, 0.6694, 0.5801], ["C", 0.3286, 0.9986, 0.5799], ["C", 0.1692, 0.1695, 0.5794], ["C", 0.3334, 0.5004, 0.58], ["C", 0.4978, 0.8325, 0.581], ["C", 0.5025, 0.3373, 0.5789], ["C", 0.6674, 0.6743, 0.581], ["C", 0.8312, 0.0048, 0.5805], ["C", 0.6638, 0.1684, 0.5793], ["C", 0.8322, 0.5042, 0.5799], ["C", 0.9987, 0.8384, 0.5791], ["C", 0.9973, 0.3344, 0.5798], ["Si", 0.1664, 0.6667, 0.5392], ["Si", 0.3315, 0.9993, 0.5381], ["Si", 0.1672, 0.1675, 0.5388], ["Si", 0.333, 0.4997, 0.5392], ["Si", 0.4997, 0.8321, 0.5386], ["Si", 0.5005, 0.3346, 0.5386], ["Si", 0.6672, 0.6686, 0.5395], ["Si", 0.8329, 0.0007, 0.5392], ["Si", 0.6669, 0.1675, 0.538], ["Si", 0.833, 0.5011, 0.539], ["Si", 0.9995, 0.8339, 0.5387], ["Si", 0.9996, 0.3333, 0.539], ["C", 0.1667, 0.5, 0.5252], ["C", 0.3333, 0.8333, 0.5252], ["C", 0.1667, 1.0, 0.5252], ["C", 0.3333, 0.3333, 0.5252], ["C", 0.5, 0.6667, 0.5252], ["C", 0.5, 0.1667, 0.5252], ["C", 0.6667, 0.5, 0.5252], ["C", 0.8333, 0.8333, 0.5252], ["C", 0.6667, 1.0, 0.5252], ["C", 0.8333, 0.3333, 0.5252], ["C", 0.0, 0.6667, 0.5252], ["C", 0.0, 0.1667, 0.5252], ["Si", 0.1667, 0.5, 0.4842], ["Si", 0.3333, 0.8333, 0.4842], ["Si", 0.1667, 1.0, 0.4842], ["Si", 0.3333, 0.3333, 0.4842], ["Si", 0.5, 0.6667, 0.4842], ["Si", 0.5, 0.1667, 0.4842], ["Si", 0.6667, 0.5, 0.4842], ["Si", 0.8333, 0.8333, 0.4842], ["Si", 0.6667, 1.0, 0.4842], ["Si", 0.8333, 0.3333, 0.4842], ["Si", 0.0, 0.6667, 0.4842], ["Si", 0.0, 0.1667, 0.4842], ["C", 0.1667, 0.6667, 0.4706], ["C", 0.3333, 0.0, 0.4706], ["C", 0.1667, 0.1667, 0.4706], ["C", 0.3333, 0.5, 0.4706], ["C", 0.5, 0.8333, 0.4706], ["C", 0.5, 0.3333, 0.4706], ["C", 0.6667, 0.6667, 0.4706], ["C", 0.8333, 0.0, 0.4706], ["C", 0.6667, 0.1667, 0.4706], ["C", 0.8333, 0.5, 0.4706], ["C", 0.0, 0.8333, 0.4706], ["C", 0.0, 0.3333, 0.4706], ["Si", 0.1667, 0.6667, 0.4297], ["Si", 0.3333, 0.0, 0.4297], ["Si", 0.1667, 0.1667, 0.4297], ["Si", 0.3333, 0.5, 0.4297], ["Si", 0.5, 0.8333, 0.4297], ["Si", 0.5, 0.3333, 0.4297], ["Si", 0.6667, 0.6667, 0.4297], ["Si", 0.8333, 0.0, 0.4297], ["Si", 0.6667, 0.1667, 0.4297], ["Si", 0.8333, 0.5, 0.4297], ["Si", 0.0, 0.8333, 0.4297], ["Si", 0.0, 0.3333, 0.4297], ["C", 1.0, 0.5, 0.4162], ["C", 0.1667, 0.8333, 0.4162], ["C", 0.0, 0.0, 0.4162], ["C", 0.1667, 0.3333, 0.4162], ["C", 0.3333, 0.6667, 0.4162], ["C", 0.3333, 0.1667, 0.4162], ["C", 0.5, 0.5, 0.4162], ["C", 0.6667, 0.8333, 0.4162], ["C", 0.5, 1.0, 0.4162], ["C", 0.6667, 0.3333, 0.4162], ["C", 0.8333, 0.6667, 0.4162], ["C", 0.8333, 0.1667, 0.4162], ["Si", 1.0, 0.5, 0.3752], ["Si", 0.1667, 0.8333, 0.3752], ["Si", 0.0, 0.0, 0.3752], ["Si", 0.1667, 0.3333, 0.3752], ["Si", 0.3333, 0.6667, 0.3752], ["Si", 0.3333, 0.1667, 0.3752], ["Si", 0.5, 0.5, 0.3752], ["Si", 0.6667, 0.8333, 0.3752], ["Si", 0.5, 1.0, 0.3752], ["Si", 0.6667, 0.3333, 0.3752], ["Si", 0.8333, 0.6667, 0.3752], ["Si", 0.8333, 0.1667, 0.3752], ["C", 0.1667, 0.6667, 0.3615], ["C", 0.3333, 0.0, 0.3615], ["C", 0.1667, 0.1667, 0.3615], ["C", 0.3333, 0.5, 0.3615], ["C", 0.5, 0.8333, 0.3615], ["C", 0.5, 0.3333, 0.3615], ["C", 0.6667, 0.6667, 0.3615], ["C", 0.8333, 0.0, 0.3615], ["C", 0.6667, 0.1667, 0.3615], ["C", 0.8333, 0.5, 0.3615], ["C", 0.0, 0.8333, 0.3615], ["C", 0.0, 0.3333, 0.3615], ["H", 0.1667, 0.6667, 0.3384], ["H", 0.3333, 0.0, 0.3384], ["H", 0.1667, 0.1667, 0.3384], ["H", 0.3333, 0.5, 0.3384], ["H", 0.5, 0.8333, 0.3384], ["H", 0.5, 0.3333, 0.3384], ["H", 0.6667, 0.6667, 0.3384], ["H", 0.8333, 0.0, 0.3384], ["H", 0.6667, 0.1667, 0.3384], ["H", 0.8333, 0.5, 0.3384], ["H", 0.0, 0.8333, 0.3384], ["H", 0.0, 0.3333, 0.3384], ["Si", 0.9925, 0.4995, 0.0011], ["Si", 0.1678, 0.837, 0.9996], ["Si", 0.9927, 0.9929, 0.9999], ["Si", 0.1596, 0.3321, 0.0008], ["Si", 0.3307, 0.6677, 1.0], ["Si", 0.329, 0.1714, 0.9983], ["Si", 0.4987, 0.4983, 0.0004], ["Si", 0.6601, 0.8278, 0.0008], ["Si", 0.5013, 0.0009, 0.0008], ["Si", 0.6602, 0.3312, 0.9997], ["Si", 0.8326, 0.6628, 0.0005], ["Si", 0.8347, 0.1696, 0.9992], ["C", 0.1641, 0.6669, 0.0129], ["C", 0.3342, 0.0043, 0.0125], ["C", 0.1593, 0.1634, 0.0131], ["C", 0.3306, 0.4998, 0.0128], ["C", 0.4971, 0.8319, 0.0146], ["C", 0.4957, 0.3325, 0.014], ["C", 0.6669, 0.6662, 0.0134], ["C", 0.8276, 0.9978, 0.0126], ["C", 0.6669, 0.1674, 0.013], ["C", 0.8273, 0.4971, 0.0147], ["C", 0.9986, 0.8308, 0.0137], ["C", 0.9963, 0.335, 0.0144], ["Si", 0.1664, 0.6668, 0.0543], ["Si", 0.3336, 0.0013, 0.054], ["Si", 0.1654, 0.1658, 0.0542], ["Si", 0.3328, 0.4999, 0.0543], ["Si", 0.4996, 0.8331, 0.055], ["Si", 0.4991, 0.3329, 0.0544], ["Si", 0.667, 0.6667, 0.0546], ["Si", 0.8322, 0.9998, 0.0542], ["Si", 0.6671, 0.167, 0.0542], ["Si", 0.832, 0.4994, 0.0549], ["Si", 0.0, 0.8329, 0.0545], ["Si", 0.9991, 0.3335, 0.0548], ["C", 0.1667, 0.5, 0.068], ["C", 0.3333, 0.8333, 0.068], ["C", 0.1667, 1.0, 0.068], ["C", 0.3333, 0.3333, 0.068], ["C", 0.5, 0.6667, 0.068], ["C", 0.5, 0.1667, 0.068], ["C", 0.6667, 0.5, 0.068], ["C", 0.8333, 0.8333, 0.068], ["C", 0.6667, 1.0, 0.068], ["C", 0.8333, 0.3333, 0.068], ["C", 0.0, 0.6667, 0.068], ["C", 0.0, 0.1667, 0.068], ["Si", 0.1667, 0.5, 0.109], ["Si", 0.3333, 0.8333, 0.109], ["Si", 0.1667, 1.0, 0.109], ["Si", 0.3333, 0.3333, 0.109], ["Si", 0.5, 0.6667, 0.109], ["Si", 0.5, 0.1667, 0.109], ["Si", 0.6667, 0.5, 0.109], ["Si", 0.8333, 0.8333, 0.109], ["Si", 0.6667, 1.0, 0.109], ["Si", 0.8333, 0.3333, 0.109], ["Si", 0.0, 0.6667, 0.109], ["Si", 0.0, 0.1667, 0.109], ["C", 0.1667, 0.6667, 0.1227], ["C", 0.3333, 0.0, 0.1227], ["C", 0.1667, 0.1667, 0.1227], ["C", 0.3333, 0.5, 0.1227], ["C", 0.5, 0.8333, 0.1227], ["C", 0.5, 0.3333, 0.1227], ["C", 0.6667, 0.6667, 0.1227], ["C", 0.8333, 0.0, 0.1227], ["C", 0.6667, 0.1667, 0.1227], ["C", 0.8333, 0.5, 0.1227], ["C", 0.0, 0.8333, 0.1227], ["C", 0.0, 0.3333, 0.1227], ["Si", 0.1667, 0.6667, 0.1635], ["Si", 0.3333, 0.0, 0.1635], ["Si", 0.1667, 0.1667, 0.1635], ["Si", 0.3333, 0.5, 0.1635], ["Si", 0.5, 0.8333, 0.1635], ["Si", 0.5, 0.3333, 0.1635], ["Si", 0.6667, 0.6667, 0.1635], ["Si", 0.8333, 0.0, 0.1635], ["Si", 0.6667, 0.1667, 0.1635], ["Si", 0.8333, 0.5, 0.1635], ["Si", 0.0, 0.8333, 0.1635], ["Si", 0.0, 0.3333, 0.1635], ["C", 1.0, 0.5, 0.177], ["C", 0.1667, 0.8333, 0.177], ["C", 0.0, 0.0, 0.177], ["C", 0.1667, 0.3333, 0.177], ["C", 0.3333, 0.6667, 0.177], ["C", 0.3333, 0.1667, 0.177], ["C", 0.5, 0.5, 0.177], ["C", 0.6667, 0.8333, 0.177], ["C", 0.5, 1.0, 0.177], ["C", 0.6667, 0.3333, 0.177], ["C", 0.8333, 0.6667, 0.177], ["C", 0.8333, 0.1667, 0.177], ["Si", 1.0, 0.5, 0.218], ["Si", 0.1667, 0.8333, 0.218], ["Si", 0.0, 0.0, 0.218], ["Si", 0.1667, 0.3333, 0.218], ["Si", 0.3333, 0.6667, 0.218], ["Si", 0.3333, 0.1667, 0.218], ["Si", 0.5, 0.5, 0.218], ["Si", 0.6667, 0.8333, 0.218], ["Si", 0.5, 1.0, 0.218], ["Si", 0.6667, 0.3333, 0.218], ["Si", 0.8333, 0.6667, 0.218], ["Si", 0.8333, 0.1667, 0.218], ["C", 0.1667, 0.6667, 0.2317], ["C", 0.3333, 0.0, 0.2317], ["C", 0.1667, 0.1667, 0.2317], ["C", 0.3333, 0.5, 0.2317], ["C", 0.5, 0.8333, 0.2317], ["C", 0.5, 0.3333, 0.2317], ["C", 0.6667, 0.6667, 0.2317], ["C", 0.8333, 0.0, 0.2317], ["C", 0.6667, 0.1667, 0.2317], ["C", 0.8333, 0.5, 0.2317], ["C", 0.0, 0.8333, 0.2317], ["C", 0.0, 0.3333, 0.2317], ["H", 0.1667, 0.6667, 0.2548], ["H", 0.3333, 0.0, 0.2548], ["H", 0.1667, 0.1667, 0.2548], ["H", 0.3333, 0.5, 0.2548], ["H", 0.5, 0.8333, 0.2548], ["H", 0.5, 0.3333, 0.2548], ["H", 0.6667, 0.6667, 0.2548], ["H", 0.8333, 0.0, 0.2548], ["H", 0.6667, 0.1667, 0.2548], ["H", 0.8333, 0.5, 0.2548], ["H", 0.0, 0.8333, 0.2548], ["H", 0.0, 0.3333, 0.2548], ["O", 0.1274, 0.709, 0.7966], ["O", 0.9665, 0.1263, 0.6803], ["Be", 0.2737, 0.5622, 0.6572], ["O", 0.4624, 0.9041, 0.7691], ["Be", 0.8316, 0.8424, 0.8777], ["Be", 0.6445, 0.805, 0.9039], ["O", 0.7071, 0.8834, 0.8738], ["O", 0.4013, 0.1082, 0.7794], ["O", 0.9218, 0.0084, 0.7344], ["O", 0.8078, 0.178, 0.6292], ["Si", 0.0032, 0.5115, 0.6633], ["Si", 0.413, 0.6067, 0.7449], ["O", 0.612, 0.1388, 0.6707], ["Si", 0.9761, 0.9729, 0.9303], ["Si", 0.8561, 0.0612, 0.7075], ["O", 0.293, 0.3838, 0.9208], ["Si", 0.7094, 0.4046, 0.7616], ["Si", 0.4924, 0.8371, 0.951], ["O", 0.6927, 0.4826, 0.7331], ["Be", 0.6213, 0.3638, 0.9359], ["Si", 0.7575, 0.0497, 0.8607], ["Si", 0.6116, 0.8392, 0.6654], ["Si", 0.79, 0.4878, 0.8834], ["O", 0.1172, 0.7933, 0.8509], ["O", 0.508, 0.506, 0.9653], ["Si", 0.9195, 0.0541, 0.7679], ["O", 0.8191, 0.1735, 0.7219], ["O", 0.9941, 0.021, 0.6275], ["O", 0.9357, 0.9584, 0.7921], ["Be", 0.9102, 0.9717, 0.8239], ["Be", 0.2248, 0.3146, 0.655], ["O", 0.8587, 0.1817, 0.9639], ["O", 0.2126, 0.3782, 0.8174], ["Si", 0.006, 0.2589, 0.9432], ["O", 0.4681, 0.0041, 0.7192], ["O", 0.1733, 0.8462, 0.9647], ["O", 0.3313, 0.654, 0.6295], ["Be", 0.3966, 0.8289, 0.8959], ["O", 0.1401, 0.3323, 0.966], ["O", 0.643, 0.3815, 0.8677], ["O", 0.5619, 0.6246, 0.9126], ["Be", 0.3512, 0.3016, 0.9405], ["O", 0.4455, 0.2456, 0.7259], ["Si", 0.0352, 0.0487, 0.6616], ["O", 0.8345, 0.6491, 0.9645], ["O", 0.8776, 0.6125, 0.8222], ["O", 0.0941, 0.3627, 0.8649], ["O", 0.7401, 0.0212, 0.771], ["O", 0.6768, 0.3289, 0.6283], ["O", 0.9942, 0.8885, 0.6719], ["O", 0.6569, 0.2327, 0.7543], ["O", 0.1105, 0.9553, 0.9193], ["O", 0.7186, 0.9296, 0.6915], ["O", 0.6656, 0.8668, 0.6312], ["Si", 0.465, 0.0011, 0.6827], ["Si", 0.5342, 0.4124, 0.7174], ["Be", 0.0866, 0.3948, 0.8332], ["O", 0.2703, 0.5008, 0.765], ["Si", 0.5852, 0.8661, 0.7809], ["O", 0.492, 0.3458, 0.9187], ["Si", 0.5072, 0.5173, 0.6619], ["O", 0.3634, 0.9151, 0.8207], ["Be", 0.4928, 0.1467, 0.7389], ["O", 0.4216, 0.4311, 0.8672], ["O", 0.4736, 0.8625, 0.6699], ["O", 0.8668, 0.078, 0.8349], ["O", 0.917, 0.87, 0.8479], ["O", 0.3802, 0.7128, 0.7263], ["Be", 0.5122, 0.3614, 0.853], ["O", 0.5564, 0.427, 0.6821], ["O", 0.0043, 0.3709, 0.9202], ["Si", 0.9051, 0.5726, 0.9442], ["O", 0.458, 0.5054, 0.7272], ["O", 0.8268, 0.1753, 0.8849], ["O", 0.1352, 0.8312, 0.6289], ["O", 0.6548, 0.329, 0.9651], ["Be", 0.4191, 0.8605, 0.7357], ["O", 0.5154, 0.9849, 0.9653], ["Si", 0.4389, 0.4536, 0.9028], ["O", 0.5876, 0.6817, 0.6719], ["Si", 0.9745, 0.5622, 0.8017], ["O", 0.5251, 0.4987, 0.6278], ["O", 0.5887, 0.3886, 0.7857], ["O", 0.3647, 0.174, 0.6267], ["Si", 0.1634, 0.8433, 0.9294], ["O", 0.2986, 0.2777, 0.7761], ["O", 0.6062, 0.0423, 0.8515], ["Be", 0.7386, 0.152, 0.7489], ["O", 0.8425, 0.6581, 0.8762], ["O", 0.5562, 0.719, 0.7655], ["O", 0.6234, 0.7987, 0.9638], ["O", 0.965, 0.9607, 0.9654], ["O", 0.9974, 0.4392, 0.8161], ["O", 0.8301, 0.8555, 0.9132], ["Si", 0.9926, 0.7661, 0.6509], ["O", 0.146, 0.5255, 0.6756], ["Be", 0.5787, 0.6381, 0.9469], ["Si", 0.7387, 0.253, 0.6506], ["O", 0.3075, 0.868, 0.9149], ["O", 0.1528, 0.325, 0.6279], ["O", 0.0315, 0.2289, 0.7728], ["O", 0.562, 0.8396, 0.8153], ["Si", 0.1977, 0.3477, 0.7817], ["O", 0.4037, 0.2841, 0.8269], ["O", 0.8723, 0.4918, 0.7731], ["O", 0.028, 0.6817, 0.9226], ["O", 0.8513, 0.6935, 0.629], ["Si", 0.4238, 0.2604, 0.7916], ["O", 0.205, 0.168, 0.6662], ["O", 0.9847, 0.6474, 0.6727], ["O", 0.9163, 0.4549, 0.8763], ["O", 0.3373, 0.4609, 0.6671], ["O", 0.0101, 0.1348, 0.9238], ["O", 0.322, 0.1898, 0.964], ["Si", 0.9495, 0.7338, 0.8473], ["O", 0.9731, 0.5018, 0.9658], ["O", 0.3489, 0.6952, 0.9642], ["O", 0.3265, 0.0059, 0.6732], ["O", 0.9992, 0.5081, 0.6277], ["O", 0.5285, 0.8454, 0.9169], ["O", 0.8576, 0.3651, 0.6724], ["Be", 0.3158, 0.3629, 0.8391], ["Si", 0.4788, 0.8879, 0.8393], ["Be", 0.3948, 0.9719, 0.7894], ["O", 0.3961, 0.7797, 0.8652], ["Be", 0.1963, 0.7974, 0.8236], ["O", 0.7731, 0.4712, 0.9203], ["Si", 0.9665, 0.3394, 0.8858], ["Be", 0.3135, 0.1172, 0.6566]]}, "structure_after_r2scan": {"lattice_angstrom": [[9.228, 5.328, 0.0], [-9.228, 5.328, 0.0], [0.0, 0.0, 46.196]], "sites_fractional": [["Si", 0.0011, 0.5012, 0.593], ["Si", 0.1603, 0.8306, 0.5935], ["Si", 0.0021, 0.0061, 0.5927], ["Si", 0.1668, 0.3324, 0.5938], ["Si", 0.3309, 0.6614, 0.5951], ["Si", 0.34, 0.1697, 0.5929], ["Si", 0.5034, 0.5002, 0.5932], ["Si", 0.6691, 0.8395, 0.5957], ["Si", 0.498, 0.9994, 0.586], ["Si", 0.6677, 0.3355, 0.5933], ["Si", 0.836, 0.6719, 0.5937], ["Si", 0.8326, 0.1692, 0.5938], ["C", 0.1679, 0.6679, 0.5801], ["C", 0.3296, 0.9965, 0.5794], ["C", 0.1706, 0.1681, 0.5795], ["C", 0.335, 0.4992, 0.58], ["C", 0.4994, 0.832, 0.5809], ["C", 0.5038, 0.3358, 0.5789], ["C", 0.6682, 0.672, 0.581], ["C", 0.8329, 0.003, 0.5803], ["C", 0.6656, 0.1674, 0.5791], ["C", 0.8339, 0.5029, 0.58], ["C", 0.9996, 0.8372, 0.5791], ["C", 0.9994, 0.3335, 0.5799], ["Si", 0.1667, 0.6665, 0.5392], ["Si", 0.3317, 0.9988, 0.538], ["Si", 0.1677, 0.1673, 0.539], ["Si", 0.3332, 0.4993, 0.5393], ["Si", 0.4998, 0.8321, 0.5386], ["Si", 0.5007, 0.3343, 0.5387], ["Si", 0.6674, 0.6682, 0.5395], ["Si", 0.8333, 0.0003, 0.5392], ["Si", 0.6669, 0.1673, 0.5379], ["Si", 0.8331, 0.5009, 0.5391], ["Si", 0.9996, 0.8337, 0.5387], ["Si", 0.0001, 0.333, 0.5391], ["C", 0.1667, 0.5, 0.5252], ["C", 0.3333, 0.8333, 0.5252], ["C", 0.1667, 1.0, 0.5252], ["C", 0.3333, 0.3333, 0.5252], ["C", 0.5, 0.6667, 0.5252], ["C", 0.5, 0.1667, 0.5252], ["C", 0.6667, 0.5, 0.5252], ["C", 0.8333, 0.8333, 0.5252], ["C", 0.6667, 1.0, 0.5252], ["C", 0.8333, 0.3333, 0.5252], ["C", 0.0, 0.6667, 0.5252], ["C", 0.0, 0.1667, 0.5252], ["Si", 0.1667, 0.5, 0.4842], ["Si", 0.3333, 0.8333, 0.4842], ["Si", 0.1667, 1.0, 0.4842], ["Si", 0.3333, 0.3333, 0.4842], ["Si", 0.5, 0.6667, 0.4842], ["Si", 0.5, 0.1667, 0.4842], ["Si", 0.6667, 0.5, 0.4842], ["Si", 0.8333, 0.8333, 0.4842], ["Si", 0.6667, 1.0, 0.4842], ["Si", 0.8333, 0.3333, 0.4842], ["Si", 0.0, 0.6667, 0.4842], ["Si", 0.0, 0.1667, 0.4842], ["C", 0.1667, 0.6667, 0.4706], ["C", 0.3333, 0.0, 0.4706], ["C", 0.1667, 0.1667, 0.4706], ["C", 0.3333, 0.5, 0.4706], ["C", 0.5, 0.8333, 0.4706], ["C", 0.5, 0.3333, 0.4706], ["C", 0.6667, 0.6667, 0.4706], ["C", 0.8333, 0.0, 0.4706], ["C", 0.6667, 0.1667, 0.4706], ["C", 0.8333, 0.5, 0.4706], ["C", 0.0, 0.8333, 0.4706], ["C", 0.0, 0.3333, 0.4706], ["Si", 0.1667, 0.6667, 0.4297], ["Si", 0.3333, 0.0, 0.4297], ["Si", 0.1667, 0.1667, 0.4297], ["Si", 0.3333, 0.5, 0.4297], ["Si", 0.5, 0.8333, 0.4297], ["Si", 0.5, 0.3333, 0.4297], ["Si", 0.6667, 0.6667, 0.4297], ["Si", 0.8333, 0.0, 0.4297], ["Si", 0.6667, 0.1667, 0.4297], ["Si", 0.8333, 0.5, 0.4297], ["Si", 0.0, 0.8333, 0.4297], ["Si", 0.0, 0.3333, 0.4297], ["C", 1.0, 0.5, 0.4162], ["C", 0.1667, 0.8333, 0.4162], ["C", 0.0, 0.0, 0.4162], ["C", 0.1667, 0.3333, 0.4162], ["C", 0.3333, 0.6667, 0.4162], ["C", 0.3333, 0.1667, 0.4162], ["C", 0.5, 0.5, 0.4162], ["C", 0.6667, 0.8333, 0.4162], ["C", 0.5, 1.0, 0.4162], ["C", 0.6667, 0.3333, 0.4162], ["C", 0.8333, 0.6667, 0.4162], ["C", 0.8333, 0.1667, 0.4162], ["Si", 1.0, 0.5, 0.3752], ["Si", 0.1667, 0.8333, 0.3752], ["Si", 0.0, 0.0, 0.3752], ["Si", 0.1667, 0.3333, 0.3752], ["Si", 0.3333, 0.6667, 0.3752], ["Si", 0.3333, 0.1667, 0.3752], ["Si", 0.5, 0.5, 0.3752], ["Si", 0.6667, 0.8333, 0.3752], ["Si", 0.5, 1.0, 0.3752], ["Si", 0.6667, 0.3333, 0.3752], ["Si", 0.8333, 0.6667, 0.3752], ["Si", 0.8333, 0.1667, 0.3752], ["C", 0.1667, 0.6667, 0.3615], ["C", 0.3333, 0.0, 0.3615], ["C", 0.1667, 0.1667, 0.3615], ["C", 0.3333, 0.5, 0.3615], ["C", 0.5, 0.8333, 0.3615], ["C", 0.5, 0.3333, 0.3615], ["C", 0.6667, 0.6667, 0.3615], ["C", 0.8333, 0.0, 0.3615], ["C", 0.6667, 0.1667, 0.3615], ["C", 0.8333, 0.5, 0.3615], ["C", 0.0, 0.8333, 0.3615], ["C", 0.0, 0.3333, 0.3615], ["H", 0.1667, 0.6667, 0.3384], ["H", 0.3333, 0.0, 0.3384], ["H", 0.1667, 0.1667, 0.3384], ["H", 0.3333, 0.5, 0.3384], ["H", 0.5, 0.8333, 0.3384], ["H", 0.5, 0.3333, 0.3384], ["H", 0.6667, 0.6667, 0.3384], ["H", 0.8333, 0.0, 0.3384], ["H", 0.6667, 0.1667, 0.3384], ["H", 0.8333, 0.5, 0.3384], ["H", 0.0, 0.8333, 0.3384], ["H", 0.0, 0.3333, 0.3384], ["Si", 0.9944, 0.4983, 0.0011], ["Si", 0.1695, 0.8357, 0.9996], ["Si", 0.995, 0.9921, 0.9998], ["Si", 0.1613, 0.3311, 0.0008], ["Si", 0.3321, 0.6665, 0.9999], ["Si", 0.3307, 0.171, 0.9983], ["Si", 0.4992, 0.4965, 0.0004], ["Si", 0.6623, 0.8268, 0.001], ["Si", 0.5028, 0.9995, 0.0005], ["Si", 0.6619, 0.3298, 0.9998], ["Si", 0.8341, 0.6614, 0.0004], ["Si", 0.8365, 0.1683, 0.9991], ["C", 0.1655, 0.6659, 0.0129], ["C", 0.3357, 0.0033, 0.0123], ["C", 0.1608, 0.1625, 0.0132], ["C", 0.3318, 0.4988, 0.0128], ["C", 0.4987, 0.8309, 0.0145], ["C", 0.4976, 0.3317, 0.014], ["C", 0.6679, 0.6647, 0.0133], ["C", 0.8296, 0.9968, 0.0125], ["C", 0.6684, 0.1658, 0.0129], ["C", 0.8289, 0.4961, 0.0146], ["C", 0.0001, 0.8298, 0.0135], ["C", 0.9978, 0.3339, 0.0143], ["Si", 0.1666, 0.6665, 0.0542], ["Si", 0.334, 0.0013, 0.0538], ["Si", 0.1655, 0.1655, 0.0541], ["Si", 0.3329, 0.4997, 0.0542], ["Si", 0.4998, 0.8329, 0.0549], ["Si", 0.4994, 0.3328, 0.0544], ["Si", 0.6673, 0.6662, 0.0545], ["Si", 0.8324, 0.9995, 0.0541], ["Si", 0.6673, 0.1667, 0.0541], ["Si", 0.8322, 0.4991, 0.0548], ["Si", 0.0002, 0.8325, 0.0544], ["Si", 0.9991, 0.3333, 0.0547], ["C", 0.1667, 0.5, 0.068], ["C", 0.3333, 0.8333, 0.068], ["C", 0.1667, 1.0, 0.068], ["C", 0.3333, 0.3333, 0.068], ["C", 0.5, 0.6667, 0.068], ["C", 0.5, 0.1667, 0.068], ["C", 0.6667, 0.5, 0.068], ["C", 0.8333, 0.8333, 0.068], ["C", 0.6667, 1.0, 0.068], ["C", 0.8333, 0.3333, 0.068], ["C", 0.0, 0.6667, 0.068], ["C", 0.0, 0.1667, 0.068], ["Si", 0.1667, 0.5, 0.109], ["Si", 0.3333, 0.8333, 0.109], ["Si", 0.1667, 1.0, 0.109], ["Si", 0.3333, 0.3333, 0.109], ["Si", 0.5, 0.6667, 0.109], ["Si", 0.5, 0.1667, 0.109], ["Si", 0.6667, 0.5, 0.109], ["Si", 0.8333, 0.8333, 0.109], ["Si", 0.6667, 1.0, 0.109], ["Si", 0.8333, 0.3333, 0.109], ["Si", 0.0, 0.6667, 0.109], ["Si", 0.0, 0.1667, 0.109], ["C", 0.1667, 0.6667, 0.1227], ["C", 0.3333, 0.0, 0.1227], ["C", 0.1667, 0.1667, 0.1227], ["C", 0.3333, 0.5, 0.1227], ["C", 0.5, 0.8333, 0.1227], ["C", 0.5, 0.3333, 0.1227], ["C", 0.6667, 0.6667, 0.1227], ["C", 0.8333, 0.0, 0.1227], ["C", 0.6667, 0.1667, 0.1227], ["C", 0.8333, 0.5, 0.1227], ["C", 0.0, 0.8333, 0.1227], ["C", 0.0, 0.3333, 0.1227], ["Si", 0.1667, 0.6667, 0.1635], ["Si", 0.3333, 0.0, 0.1635], ["Si", 0.1667, 0.1667, 0.1635], ["Si", 0.3333, 0.5, 0.1635], ["Si", 0.5, 0.8333, 0.1635], ["Si", 0.5, 0.3333, 0.1635], ["Si", 0.6667, 0.6667, 0.1635], ["Si", 0.8333, 0.0, 0.1635], ["Si", 0.6667, 0.1667, 0.1635], ["Si", 0.8333, 0.5, 0.1635], ["Si", 0.0, 0.8333, 0.1635], ["Si", 0.0, 0.3333, 0.1635], ["C", 1.0, 0.5, 0.177], ["C", 0.1667, 0.8333, 0.177], ["C", 0.0, 0.0, 0.177], ["C", 0.1667, 0.3333, 0.177], ["C", 0.3333, 0.6667, 0.177], ["C", 0.3333, 0.1667, 0.177], ["C", 0.5, 0.5, 0.177], ["C", 0.6667, 0.8333, 0.177], ["C", 0.5, 1.0, 0.177], ["C", 0.6667, 0.3333, 0.177], ["C", 0.8333, 0.6667, 0.177], ["C", 0.8333, 0.1667, 0.177], ["Si", 1.0, 0.5, 0.218], ["Si", 0.1667, 0.8333, 0.218], ["Si", 0.0, 0.0, 0.218], ["Si", 0.1667, 0.3333, 0.218], ["Si", 0.3333, 0.6667, 0.218], ["Si", 0.3333, 0.1667, 0.218], ["Si", 0.5, 0.5, 0.218], ["Si", 0.6667, 0.8333, 0.218], ["Si", 0.5, 1.0, 0.218], ["Si", 0.6667, 0.3333, 0.218], ["Si", 0.8333, 0.6667, 0.218], ["Si", 0.8333, 0.1667, 0.218], ["C", 0.1667, 0.6667, 0.2317], ["C", 0.3333, 0.0, 0.2317], ["C", 0.1667, 0.1667, 0.2317], ["C", 0.3333, 0.5, 0.2317], ["C", 0.5, 0.8333, 0.2317], ["C", 0.5, 0.3333, 0.2317], ["C", 0.6667, 0.6667, 0.2317], ["C", 0.8333, 0.0, 0.2317], ["C", 0.6667, 0.1667, 0.2317], ["C", 0.8333, 0.5, 0.2317], ["C", 0.0, 0.8333, 0.2317], ["C", 0.0, 0.3333, 0.2317], ["H", 0.1667, 0.6667, 0.2548], ["H", 0.3333, 0.0, 0.2548], ["H", 0.1667, 0.1667, 0.2548], ["H", 0.3333, 0.5, 0.2548], ["H", 0.5, 0.8333, 0.2548], ["H", 0.5, 0.3333, 0.2548], ["H", 0.6667, 0.6667, 0.2548], ["H", 0.8333, 0.0, 0.2548], ["H", 0.6667, 0.1667, 0.2548], ["H", 0.8333, 0.5, 0.2548], ["H", 0.0, 0.8333, 0.2548], ["H", 0.0, 0.3333, 0.2548], ["O", 0.1364, 0.7033, 0.7958], ["O", 0.9808, 0.128, 0.6807], ["Be", 0.2796, 0.5603, 0.6569], ["O", 0.4755, 0.8952, 0.7688], ["Be", 0.8421, 0.8414, 0.8775], ["Be", 0.6532, 0.8035, 0.9037], ["O", 0.7171, 0.8809, 0.8735], ["O", 0.412, 0.0979, 0.7804], ["O", 0.9325, 0.0003, 0.734], ["O", 0.8111, 0.1736, 0.6288], ["Si", 0.0068, 0.5076, 0.6632], ["Si", 0.4264, 0.5969, 0.7453], ["O", 0.6175, 0.1304, 0.67], ["Si", 0.9867, 0.9734, 0.9304], ["Si", 0.8681, 0.0558, 0.7073], ["O", 0.3047, 0.3907, 0.9207], ["Si", 0.7198, 0.3942, 0.7612], ["Si", 0.4967, 0.8346, 0.951], ["O", 0.7049, 0.4707, 0.7322], ["Be", 0.629, 0.3587, 0.9356], ["Si", 0.769, 0.0466, 0.8599], ["Si", 0.6213, 0.833, 0.6652], ["Si", 0.799, 0.4803, 0.8833], ["O", 0.126, 0.7862, 0.8504], ["O", 0.5067, 0.5018, 0.9651], ["Si", 0.9319, 0.0452, 0.7676], ["O", 0.8271, 0.164, 0.7222], ["O", 0.9972, 0.0196, 0.6276], ["O", 0.9492, 0.9507, 0.792], ["Be", 0.9227, 0.9657, 0.8237], ["Be", 0.2311, 0.3123, 0.6551], ["O", 0.8631, 0.1792, 0.9638], ["O", 0.2233, 0.3674, 0.8174], ["Si", 0.0105, 0.2562, 0.9433], ["O", 0.4775, 0.9943, 0.7189], ["O", 0.1782, 0.8436, 0.9647], ["O", 0.3366, 0.6523, 0.6294], ["Be", 0.4041, 0.823, 0.8961], ["O", 0.1446, 0.3318, 0.9659], ["O", 0.6521, 0.3711, 0.8681], ["O", 0.574, 0.6245, 0.9123], ["Be", 0.365, 0.3157, 0.9423], ["O", 0.4574, 0.2355, 0.725], ["Si", 0.0437, 0.0468, 0.6613], ["O", 0.8356, 0.6456, 0.9642], ["O", 0.8879, 0.6055, 0.8218], ["O", 0.1073, 0.3604, 0.8652], ["O", 0.7519, 0.0107, 0.771], ["O", 0.6804, 0.3254, 0.6283], ["O", 0.0011, 0.8864, 0.6717], ["O", 0.666, 0.2212, 0.7543], ["O", 0.122, 0.9567, 0.9194], ["O", 0.7338, 0.9258, 0.6904], ["O", 0.6691, 0.8607, 0.6309], ["Si", 0.4723, 0.9928, 0.6826], ["Si", 0.5457, 0.4027, 0.7168], ["Be", 0.1006, 0.3894, 0.8333], ["O", 0.2837, 0.4913, 0.7653], ["Si", 0.5971, 0.8562, 0.7811], ["O", 0.5018, 0.3475, 0.9189], ["Si", 0.5128, 0.5118, 0.662], ["O", 0.3729, 0.9027, 0.8203], ["Be", 0.507, 0.1384, 0.7375], ["O", 0.4317, 0.4239, 0.8671], ["O", 0.4822, 0.8533, 0.6709], ["O", 0.8793, 0.0725, 0.8344], ["O", 0.9261, 0.8631, 0.8478], ["O", 0.3957, 0.7037, 0.7264], ["Be", 0.5212, 0.3517, 0.8537], ["O", 0.5627, 0.4196, 0.6815], ["O", 0.0098, 0.3674, 0.92], ["Si", 0.9093, 0.5709, 0.9443], ["O", 0.4708, 0.4949, 0.7277], ["O", 0.8377, 0.1728, 0.8839], ["O", 0.1377, 0.8286, 0.6287], ["O", 0.6576, 0.3261, 0.9652], ["Be", 0.4321, 0.8512, 0.7355], ["O", 0.5195, 0.9825, 0.9651], ["Si", 0.4489, 0.4528, 0.9024], ["O", 0.5987, 0.6763, 0.672], ["Si", 0.9853, 0.5553, 0.8014], ["O", 0.5259, 0.4934, 0.6277], ["O", 0.5977, 0.3797, 0.7847], ["O", 0.3707, 0.1657, 0.6262], ["Si", 0.17, 0.8405, 0.9295], ["O", 0.3078, 0.265, 0.7762], ["O", 0.6176, 0.0376, 0.8501], ["Be", 0.749, 0.1414, 0.7494], ["O", 0.8502, 0.6494, 0.8758], ["O", 0.5684, 0.7081, 0.7661], ["O", 0.6271, 0.7959, 0.9637], ["O", 0.9692, 0.9593, 0.9652], ["O", 0.0136, 0.4361, 0.8161], ["O", 0.8426, 0.8558, 0.9127], ["Si", 0.9957, 0.7622, 0.6505], ["O", 0.1513, 0.5242, 0.6753], ["Be", 0.585, 0.636, 0.9469], ["Si", 0.7427, 0.2485, 0.6501], ["O", 0.312, 0.8602, 0.9148], ["O", 0.1593, 0.3249, 0.6283], ["O", 0.0429, 0.2202, 0.7725], ["O", 0.5728, 0.8305, 0.8155], ["Si", 0.2091, 0.3375, 0.7817], ["O", 0.417, 0.2775, 0.827], ["O", 0.8812, 0.4801, 0.7732], ["O", 0.0316, 0.681, 0.9227], ["O", 0.8536, 0.6905, 0.629], ["Si", 0.4347, 0.2505, 0.7917], ["O", 0.2146, 0.1645, 0.6654], ["O", 0.9874, 0.6433, 0.6724], ["O", 0.9276, 0.4517, 0.8757], ["O", 0.3436, 0.4586, 0.6676], ["O", 0.0186, 0.1345, 0.9237], ["O", 0.3254, 0.1936, 0.9641], ["Si", 0.9577, 0.7259, 0.8471], ["O", 0.9766, 0.4999, 0.9657], ["O", 0.3527, 0.6938, 0.9641], ["O", 0.3343, 0.9978, 0.6727], ["O", 0.0027, 0.5049, 0.6277], ["O", 0.5363, 0.8429, 0.917], ["O", 0.8615, 0.3601, 0.6722], ["Be", 0.3293, 0.355, 0.8387], ["Si", 0.4897, 0.8803, 0.8393], ["Be", 0.4063, 0.9615, 0.7892], ["O", 0.4083, 0.7751, 0.8656], ["Be", 0.2054, 0.7895, 0.823], ["O", 0.7815, 0.4648, 0.9201], ["Si", 0.9778, 0.3367, 0.8856], ["Be", 0.3209, 0.11, 0.6561]]}, "definitions": "The barrier for holes is the channel's valence edge less the insulator's, and that for electrons is the insulator's conduction edge less the channel's. By our own rule, the glass's valence edge passes over one filled level for every 20 anions, which in oxides usually puts it 0.2 to 0.7 eV under the highest, and with nitrogen can put it further. Its conduction edge passes over up to as many empty levels that are spread over fewer than ten atoms.", "run_times": ["r²SCAN and HSE06 on the channel's crystal (8 atoms): 8 s on 16 vCPUs (Intel Xeon).", "melt, quench and vibrations of the glass with PET-MAD, 6 runs (125 atoms): 1,884 to 1,982 s each on 4 vCPUs (AMD EPYC).", "r²SCAN relaxation of the glass in the DFT code, 6 runs (125 atoms): 118 to 364 s each on 16 vCPUs (AMD EPYC).", "levels of the glass in the DFT code, once with HSE06 and twice with dielectric-dependent PBE0, 6 runs (125 atoms): 246 to 397 s each on 16 vCPUs (AMD EPYC, Intel Xeon).", "melt and quench of the insulator on the channel with PET-MAD, 10 runs (297 atoms): 698 to 1,826 s each on 16 vCPUs (AMD EPYC, Intel Xeon).", "r²SCAN relaxation of the stack in the DFT code, 10 runs (393 atoms): 160 to 346 s each on 16 vCPUs (AMD EPYC, Intel Xeon)."]}